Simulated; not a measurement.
{"formula": "Y7Cu3Te12", "space_group": "P1", "property": "relaxed structure and formation energy", "method": {"name": "r²SCAN+rVV10", "program": "our DFT code"}, "notes": ["A learned potential took the relaxation's first steps, and DFT finished it. No distortion of lower symmetry was looked for, except any that an order of spins or orbitals brings, so the crystal may be unstable against one.", "The values with spin–orbit coupling rest on a further run, with no atom moved. All the others leave it out.", "The hull is built from a list of measured and predicted phases of these elements, in the same method. Most of those were relaxed by a learned potential and then loosely by DFT, which in a few left the potential's cell as it was.", "In our tests the cohesive energies of 22 transition metals missed by 0.4 eV per atom on average, and a compound carries its elements' errors in proportion.", "A label such as Y1 counts that element's sites, in the structure's order.", "The formation energy is relative to hcp Y (ferromagnetic in r²SCAN+rVV10, unlike the real metal; the moments lower that metal by about 40 meV per Y atom), fcc Cu and trigonal Te.", "The relaxed crystal is itself among the listed phases, one from the Materials Project.", "r²SCAN+rVV10 puts Cu's and Ag's filled d levels too high, so such a compound's gap is typically 0.6 to 1.1 eV too narrow, and can close.", "With spin–orbit coupling a gap in r²SCAN+rVV10 is usually too narrow, so it needn't be nearer the real one than the gap without."], "caution": "Some of these results are doubtful; see the notes after them.", "values": {"formation_energy_eV_per_atom": -1.338, "energy_above_hull_meV_per_atom": 15, "cohesive_energy_eV_per_atom": 4.65, "band_gap_eV": 0.66, "gap_is_direct": false, "least_direct_gap_eV": 1.32, "density_g_per_cm3": 5.77, "volume_Å3_per_atom": 30.65, "magnetic_order": "none", "formation_energy_with_spin_orbit_eV_per_atom": -1.329, "band_gap_with_spin_orbit_eV": 0.41, "least_direct_gap_with_spin_orbit_eV": 1.28, "dimensions_of_bonding": 3, "is_polar": true, "nearest_neighbours_Å": {"Cu–Te": 2.56, "Y–Te": 3.02}, "neighbours": {"Y1, Y4 and Y6": "6 Te at 3.05 to 3.13 Å and 2 Cu at 3.45 to 3.50 Å [YTe₆ octahedron]", "Y2": "6 Te at 3.03 to 3.08 Å [YTe₆ octahedron]", "Y3, Y5 and Y7": "6 Te at 3.02 to 3.10 Å and 1 Cu at 3.37 to 3.43 Å [YTe₆ octahedron]", "Cu1": "4 Te (1 at 2.56, 2 at 2.59 and 1 at 2.72 Å), 2 Cu at 3.27 Å and 3 Y (2 at 3.37 and 1 at 3.43 Å) [CuTe₄ tetrahedron, angles 100 to 116°]", "Cu2 and Cu3": "4 Te at 2.58 to 2.64 Å, 1 Cu at 3.27 Å and 3 Y at 3.45 to 3.50 Å [CuTe₄ tetrahedron, angles 103 to 115°]", "Te1, Te2, Te5, Te6, Te9 and Te10": "4 Y at 3.03 to 3.10 Å", "Te3": "1 Cu at 2.56 Å and 3 Y (1 at 3.02 and 2 at 3.05 Å)", "Te4 and Te12": "2 Cu at 2.58 Å (113° apart) and 3 Y at 3.07 to 3.11 Å", "Te7 and Te11": "2 Cu at 2.59 to 2.64 Å (77 to 78° apart) and 3 Y at 3.06 to 3.08 Å", "Te8": "3 Cu (2 at 2.61 and 1 at 2.72 Å) and 3 Y (2 at 3.10 and 1 at 3.13 Å)"}, "lowest_mixture_of_other_formulas": [{"formula": "Y2Te3", "space_group": "Fddd", "share_of_atoms": 0.795, "formation_energy_eV_per_atom": -1.685, "structure_is_from": "the Materials Project"}, {"formula": "Cu7Te4", "space_group": "P-3m1", "share_of_atoms": 0.188, "formation_energy_eV_per_atom": -0.071, "structure_is_from": "OQMD"}, {"formula": "Cu", "share_of_atoms": 0.017}], "energy_above_that_mixture_meV_per_atom": 15}, "structure": {"cell": {"a": 7.477, "b": 7.476, "c": 14.15, "alpha": 84.99, "beta": 79.92, "gamma": 59.98}, "sites": [["Y", "1a", 0, 0, 0], ["Y", "1a", 0.0856, 0.6687, 0.7438], ["Y", "1a", 0.1711, 0.3396, 0.4915], ["Y", "1a", 0.3275, 0.3332, 0.9998], ["Y", "1a", 0.498, 0.6656, 0.4915], ["Y", "1a", 0.6685, 0.6724, 0.9999], ["Y", "1a", 0.8414, 0.9957, 0.491], ["Cu", "1a", 0.5564, 0.3355, 0.3256], ["Cu", "1a", 0.6069, -0.0002, 0.175], ["Cu", "1a", 0.9429, 0.3344, 0.1748], ["Te", "1a", 0.0385, 0.3351, 0.8715], ["Te", "1a", 0.1268, 0.0032, 0.6211], ["Te", "1a", 0.2093, 0.671, 0.3616], ["Te", "1a", 0.2885, -0.0044, 0.1314], ["Te", "1a", 0.3765, 0.6658, 0.8727], ["Te", "1a", 0.4631, 0.3307, 0.6218], ["Te", "1a", 0.545, 0.9966, 0.3644], ["Te", "1a", 0.6162, 0.3409, 0.1301], ["Te", "1a", 0.7082, 0.0043, 0.8715], ["Te", "1a", 0.7909, 0.6677, 0.6212], ["Te", "1a", 0.8829, 0.3336, 0.3643], ["Te", "1a", 0.9607, 0.6682, 0.1326]], "relaxed_in": "r²SCAN+rVV10", "before_relaxation": {"source": "a calculated one from the Materials Project", "space_group": "P1", "cell": {"a": 7.535, "b": 7.548, "c": 14.306, "alpha": 85.08, "beta": 79.69, "gamma": 60.06}, "sites": [["Y", "1a", 0, 0, 0], ["Y", "1a", 0.0826, 0.6696, 0.7458], ["Y", "1a", 0.1679, 0.3406, 0.4939], ["Y", "1a", 0.3269, 0.3357, 0.9997], ["Y", "1a", 0.4951, 0.668, 0.4939], ["Y", "1a", 0.6665, 0.6728, 0.9998], ["Y", "1a", 0.8377, 0.9979, 0.4938], ["Cu", "1a", 0.5564, 0.3372, 0.32], ["Cu", "1a", 0.6048, 0.0012, 0.1787], ["Cu", "1a", 0.9398, 0.3361, 0.1785], ["Te", "1a", 0.0392, 0.336, 0.8737], ["Te", "1a", 0.1228, 0.003, 0.6229], ["Te", "1a", 0.208, 0.6699, 0.3672], ["Te", "1a", 0.2879, 0.0001, 0.13], ["Te", "1a", 0.3743, 0.6676, 0.8734], ["Te", "1a", 0.4575, 0.3355, 0.6226], ["Te", "1a", 0.5425, 0.9987, 0.3677], ["Te", "1a", 0.6169, 0.3407, 0.1284], ["Te", "1a", 0.7074, 0.0029, 0.8737], ["Te", "1a", 0.7899, 0.6697, 0.6229], ["Te", "1a", 0.8791, 0.3349, 0.3676], ["Te", "1a", 0.9564, 0.6697, 0.1306]]}}, "notes_on_the_results": {"notes": ["With a gap as narrow as this crystal's, r²SCAN+rVV10 can put the wrong valley lowest, as it does in Ge.", "Through its 6 Te, each Y shares edges with 6 to 7 Y and 0 to 2 Cu, and corners with 1 to 6 Y (Y–Te–Y 178 to 179°) and 0 to 3 Cu. Through its 4 Te, Cu1 shares edges with 3 Y and 2 Cu, and corners with 6 Y. Through their 4 Te, Cu2 and Cu3 each share edges with 3 Y and 1 Cu, and corners with 6 Y and 3 Cu (Cu–Te–Cu 113°).", "An estimate puts this formula's other structure higher. It rests on a stored DFT result in VASP's r²SCAN+rVV10, shifted by a fit to the scale of our DFT code's r²SCAN+rVV10. Only the shift depends on a structure that a learned potential relaxed. The nearest is in space group Cm, and is estimated to lie about 10 meV per atom higher.", "No moments survive from a start with parallel spins.", "The band gap is indirect, from Γ to the zone-boundary point k = (0.5, 0, 0). The least direct gap lies at the zone-boundary point k = (0, 0.5, −0.5). Here k is in the reciprocal axes of the conventional cell.", "Its band edges weren't searched for again with spin–orbit coupling, so its gap with that may be too wide."], "on_the_method": {"known_error": "On compounds with a large volume per atom in our tests, it missed measured formation enthalpies by 0.06 eV per atom and volumes by 1.7% on average. Its competing phases and elements may have used any of our builds. Put on one zero, their energies agreed within 0.13 meV per atom in nine of ten, but about one magnetic run in fifty ended in another state."}}, "run_times": {"relaxation_and_ground_state": ["The learned potential PET-MAD, first guess at the structure, which DFT may not use (22 atoms): 12 s on 4 vCPUs (Intel Xeon).", "Our DFT code, r²SCAN+rVV10 single point, 4 runs (22 atoms): from 18 s (24 k-points) to 55 s (96 k-points) on 16 vCPUs (AMD EPYC), summing to 2.3 min.", "Our DFT code, r²SCAN+rVV10 relaxation (22 atoms, 32 k-points, 5 steps): 50 s on 16 vCPUs (AMD EPYC).", "Our DFT code, r²SCAN+rVV10 single point with band energies, 3 runs (22 atoms, 40 k-points): from 42 s (bands at 34 k-points) to 75 s (bands at 83 k-points) on 16 vCPUs (AMD EPYC), summing to 2.9 min.", "Our DFT code, r²SCAN+rVV10+SOC single point with band energies (22 atoms, 24 k-points, bands at 11 k-points): 69 s on 16 vCPUs (AMD EPYC).", "Together these used 1.9 vCPU-hours."]}}